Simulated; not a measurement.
{"formula": "Sr2AgZn7", "space_group": "P-4m2", "property": "surface energy and work function", "of": {"face": "(0 0 1)", "terminations": ["Sr, with Zn at 1.28 Å and 2 Zn at 2.62 Å beneath it as cut", "Zn, with AgZn at 1.43 Å beneath it as cut"]}, "method": {"name": "r²SCAN on a slab", "program": "dft", "known_error": "In our r²SCAN tests, work functions were 0.2 eV too low on average and up to 0.7 (37 faces of 16 crystals), and five elements' mean surface energies within 21% of measurement; compounds' are untested."}, "notes": ["The surface stress is rough: in our test on one face of a metal, it went from 0.8 to 1.9 N/m with the mesh and the thickness.", "The cut breaks 31.2 Sr–Zn (3.35 to 3.48 Å), 10.4 Sr–Ag (3.48 Å) and 5.2 Zn–Zn (2.55 Å) bonds per nm², for the two new faces together.", "The slab's two sides differ, so its energy and stress are their means, and any pair of numbers is in the order of the terminations.", "The slab is bare and stoichiometric. A learned potential (PET-OMat) chose its cut and starting positions, from which r²SCAN relaxed it, with its middle held. A reconstruction may have been missed, and no other thickness was tried."], "structure": {"cell": {"a": 4.382, "c": 10.637}, "sites": [["Sr", "2g", 0, 0.5, 0.2541], ["Ag", "1a", 0, 0, 0], ["Zn", "1b", 0.5, 0.5, 0], ["Zn", "1c", 0.5, 0.5, 0.5], ["Zn", "1d", 0, 0, 0.5], ["Zn", "2g", 0, 0.5, 0.6253], ["Zn", "2g", 0, 0.5, 0.8655]], "relaxed_in": "r²SCAN", "starting_structure": "a calculated one from the Alexandria database", "slab": {"atoms": 10, "thickness_A": 10.6, "surface_cell": {"a": 4.38, "b": 4.38, "gamma": 90.0}}}, "values": {"mean_surface_energy_J_per_m2": 0.96, "work_function_eV": [2.28, 4.04], "mean_tensile_surface_stress_averaged_over_directions_N_per_m": 0.2, "outer_atoms_move_out_from_slab_middle_A": [{"Sr": -0.17}, {"Zn": -0.12}]}, "ground_state": {"method": "r²SCAN", "program": "dft", "energy_above_hull_meV_per_atom": 38, "magnetic_order": "none"}, "notes_on_the_results": {"notes": ["Another cut of this face gives 1.0 J/m², as the mean of its two sides."]}, "run_times": {"this_property": ["The learned potential PET-OMat, first guess at the structure, which DFT may not use (10 atoms): 10 s on 4 vCPUs (AMD EPYC).", "The learned potential PET-OMat, screening and relaxations of candidate slabs, 3 runs (at most 112 atoms): from 31 s (1 face) to 5.1 min (13 faces) on 16 vCPUs (AMD EPYC), summing to 6.3 min.", "r²SCAN relaxation in a fixed cell, 4 runs (cell with vacuum): from 16 s (10 atoms, 81 k-points, 4 steps) to 58 s (40 atoms, 18 k-points, 5 steps) on 16 vCPUs, summing to 2.4 min.", "r²SCAN single point, 5 runs: from 13 s (10 atoms, 1,183 k-points) to 72 s (30 atoms, 78 k-points, cell with vacuum) on 16 vCPUs, summing to 4.2 min.", "r²SCAN single point, 2 runs (10 atoms, 169 k-points, cell with vacuum): 40 to 44 s each on 4 vCPUs (AMD EPYC).", "Together these used 3.5 vCPU-hours.", "These runs were for 4 cuts of its faces together."]}}